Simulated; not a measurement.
{"formula": "Gd2W3O12", "space_group": "C2/c", "property": "Mössbauer parameters", "of": {"nucleus": "155Gd"}, "method": {"name": "r²SCAN", "program": "dft", "known_error": "In our tests its isomer shifts missed 17 measured ones by 0.02 mm/s on average, of a range of 0.7."}, "notes": ["The parameters are for atoms at rest. Velocities are for the γ ray of 86.5 keV. The coupling is eQVzz, for the ground level's tabulated quadrupole moment Q of +1270 mb (Stone, IAEA, INDC(NDS)-0833, 2021).", "The isomer shift is against a source in SmPd₃, from the density at the nucleus by a straight line that is fitted to the measured shifts of 17 sites. Thirteen of those sites are in closely related silicides, and none is in an oxide. In our tests on three metals, Vzz was 0.4 to 1.6 times the measured one.", "Spin–orbit coupling is left out, which can move the gradients at and beside Gd and W. In our tests it moved some heavy elements' by next to nothing, and Bi's in Bi₂Se₃ by over half.", "The gradients are those of the magnetic state, whose order, uneven filling of the orbitals or slight distortion can give a site a gradient or an asymmetry that the structure's symmetry forbids.", "The remaining notes are on the crystal's structure and ground state.", "In a wide-gap oxide of Ti, V, Nb, Ta, Mo or W, the gap in r²SCAN is typically 0 to 15% below the measured edge of absorption, by our tests.", "r²SCAN can choose the wrong magnetic order, or give one to a crystal that really has none."], "caution": "The crystal's structure or ground state is in some doubt; see the notes after the results.", "values": {"sites": {"Gd": {"isomer_shift_mm_per_s": 0.58, "quadrupole_coupling_mm_per_s": -1.92, "Vzz_1e21_V_per_m2": -4.36, "asymmetry": 0.38, "Vzz_axis": "at 73° to its shortest bond (to O)"}}}, "structure": {"cell": {"a": 7.67, "b": 11.437, "c": 11.44, "beta": 109.84}, "sites": [["Gd", "8f", 0.1779, 0.1267, 0.0933], ["W", "4e", 0, 0.8816, 0.25], ["W", "8f", 0.1564, 0.3574, 0.5516], ["O", "8f", 0.0132, 0.041, 0.891], ["O", "8f", 0.0722, 0.2986, 0.9587], ["O", "8f", 0.1125, 0.2128, 0.4228], ["O", "8f", 0.1382, 0.4665, 0.4412], ["O", "8f", 0.1967, 0.2081, 0.7798], ["O", "8f", 0.2253, 0.4301, 0.6985]], "relaxed_in": "r²SCAN", "starting_structure": "a calculated one from the Materials Project"}, "ground_state": {"method": "r²SCAN", "program": "dft", "energy_above_hull_meV_per_atom": 0, "magnetic_order": "ferromagnetic", "kind_of_order_is_decided_in_this_method": false}, "notes_on_the_results": {"notes": ["No hyperfine field is given, since in our tests at Eu and Gd its contact part was 3 to 8 times the whole measured field.", "The remaining notes are on the crystal's structure and ground state.", "Learned potentials relaxed some other structures of this formula and put them higher, and DFT didn't calculate them, so one may still be lower.", "The magnetic order is undecided, since the lowest states are too close to rank with confidence.", "The gap depends on the order: in r²SCAN and on the same k-points, another state, with opposed spins and no net moment, has a gap that is 0.05 eV wider."]}, "run_times": {"this_property": ["r²SCAN single point with electric field gradients (34 atoms, 96 k-points, spin-polarised): 1.9 min on 16 vCPUs (AMD EPYC)."]}}